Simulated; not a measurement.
{"formula": "Ca3ZnGa2", "space_group": "P4/mmm", "property": "electron–phonon coupling and superconductivity", "method": {"name": "An attempt at harmonic phonons and their coupling to the electrons by linear response in r²SCAN, without spin–orbit coupling", "program": "dft", "known_error": "In our tests, several metals that have been made had an imaginary phonon in PBEsol, and of the 48 that didn't, three had one in r²SCAN."}, "values": {"electron_phonon_coupling_lambda": null, "superconducting_temperature_K": null}, "structure": {"cell": {"a": 3.638, "c": 11.033}, "sites": [["Ca", "1a", 0, 0, 0], ["Ca", "2g", 0, 0, 0.3324], ["Zn", "1d", 0.5, 0.5, 0.5], ["Ga", "2h", 0.5, 0.5, 0.1661]], "relaxed_in": "r²SCAN", "starting_structure": "a calculated one from the Alexandria database"}, "ground_state": {"method": "r²SCAN", "program": "dft", "energy_above_hull_meV_per_atom": 54, "magnetic_order": "none"}, "notes_on_the_results": {"notes": ["No value is given. In r²SCAN it has an imaginary harmonic phonon, of 3.5i meV at q = (0.5, 0.5, 0) in the reciprocal axes of the cell that is given. The crystal may distort, or be held by its atoms' own motion, or the functional may be wrong. A mode this small can also come from too few k-points. Over the two modes of that frequency, Ga has 69% of the atoms' mean square displacement, Ca 18% and Zn 12%. That displacement is 100% in the plane of a and b. Of the mean square motion between Ga and its nearest neighbours (Ca), 9% is along the bonds and the rest across them."]}, "run_times": {"this_property": ["r²SCAN single point, 2 runs (6 atoms): 10 s (64 k-points) and 16 s (588 k-points) on 4 vCPUs (Intel Xeon).", "r²SCAN relaxation (6 atoms, 256 k-points, 4 steps): 23 s on 4 vCPUs (Intel Xeon).", "r²SCAN DFPT electron–phonon coupling with its ground state, Boltzmann resistivity and Eliashberg equations, stopped early after an imaginary phonon (6 atoms, 128 k-points, 16-point q-mesh): 2.7 min on 16 vCPUs (Intel Xeon).", "Together these used 47 vCPU-minutes."]}}